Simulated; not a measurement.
{"formula": "Hf2Mn3Ge", "space_group": "P6_3/mmc", "property": "electric field gradients and quadrupole couplings", "method": {"name": "r²SCAN", "program": "dft", "known_error": "In our tests on 74 crystals, none a known magnet or with a U, 83 quadrupole couplings lay typically 10% from the measured ones, but small ones can be far off, and in four salts with nearly degenerate d orbitals Fe's Mössbauer splittings were mostly 1.6 to 3 times too large."}, "notes": ["The gradients are for atoms at rest. Vzz is the tensor's principal value of largest size. A coupling is the size of eQVzz/h, for the isotope's tabulated quadrupole moment Q (Stone, IAEA, INDC(NDS)-0833, 2021).", "Spin–orbit coupling is left out, which can move the gradients at and beside Hf. In our tests it moved some heavy elements' by next to nothing, and Bi's in Bi₂Se₃ by over half.", "The remaining notes are on the crystal's structure and ground state.", "A non-collinear magnetic order, of which none was calculated, may be lower.", "r²SCAN can give a metal moments that are too large, or that the real one lacks, and can choose the wrong order.", "r²SCAN's large moments on Mn made several metals' volumes over 5% too large in our tests."], "caution": "Some of these results are doubtful; see the notes after them.", "structure": {"cell": {"a": 5.222, "c": 8.174}, "sites": [["Hf", "4f", "1/3", "2/3", 0.0565], ["Mn", "6h", 0.8282, 0.6564, 0.25], ["Ge", "2a", 0, 0, 0]], "relaxed_in": "r²SCAN", "starting_structure": "a calculated one from the Alexandria database"}, "values": {"sites": {"Hf": {"Vzz_1e21_V_per_m2": -13.0, "asymmetry": 0.16, "isotope": "177Hf", "quadrupole_coupling_size_MHz": 1062, "highest_NQR_line_MHz": 227}, "Mn": {"Vzz_1e21_V_per_m2": -3.29, "asymmetry": 0.47, "Vzz_axis": "at right angles to c", "isotope": "55Mn", "quadrupole_coupling_size_MHz": 26.3, "highest_NQR_line_MHz": 7.58}, "Ge": {"Vzz_1e21_V_per_m2": -5.09, "asymmetry": 0.21, "isotope": "73Ge", "quadrupole_coupling_size_MHz": 24.1, "highest_NQR_line_MHz": 4.01}}}, "ground_state": {"method": "r²SCAN", "program": "dft", "energy_above_hull_meV_per_atom": 50, "magnetic_order": "antiferromagnetic"}, "notes_on_the_results": {"notes": ["By Löwdin's projections, Mn's d orbitals hold 5.71 electrons, and dxy + dx²−y² − (dxz + dyz)/2 − dz² is −0.07, with z along the axis of Vzz. These counts move charge from anions to cations, so they compare only between sites with like neighbours, and to about 0.03 electron. A positive imbalance makes Vzz more positive, but uneven p orbitals, which aren't counted, often outweigh it.", "At Hf and Ge, a coarser mesh of k-points may change the gradient by up to a quarter, or by 0.04 × 10²¹ V/m² where it is small.", "The gradients are those of the magnetic state, whose order, uneven filling of the orbitals or slight distortion can give a site a gradient or an asymmetry that the structure's symmetry forbids. Where it makes a site's atoms differ, the largest is given. Vzz runs from −3.29 to −3.03 at Mn. An NQR line leaves out the hyperfine field of that order, which would split it.", "The remaining notes are on the crystal's structure and ground state.", "In its magnetic order, a distortion strains the crystal by up to 0.2% and shifts atoms by up to 0.04 Å, which is averaged out in the structure that is given."]}, "run_times": {"this_property": ["r²SCAN single point with electric field gradients, 2 runs (24 atoms, spin-polarised): 56 s (224 k-points) and 2.9 min (504 k-points) on 16 vCPUs.", "r²SCAN single point (24 atoms, 224 k-points, spin-polarised): 56 s on 16 vCPUs (AMD EPYC).", "Together these used 77 vCPU-minutes."]}}